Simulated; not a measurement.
{"title": "On GaF₃(01-12) at its fivefold site, one Ga atom takes 1 NMe₂ in exchange for the surface's halide", "sort": "ligand exchange", "process": "A model of a step in thermal atomic layer etching. Materials and reagents are varied systematically, so this pair needn't be a known or workable etch.", "surface": "GaF₃(01-12) at its fivefold site. The reacting atom is one of the top Ga atoms, chosen for its low coordination. It starts with 5 F as neighbours, of which no F is terminal.", "notation": "Each energy is that of its equation's right side less the left, so it's negative where energy is released. What isn't in square brackets is a gas. NMe₂ is dimethylamide.", "series": [{"series": "On fluorides and fluorinated surfaces, a metal atom takes 1 NMe₂ in exchange for the surface's halide", "what_changes": "the surface", "here": "GaF₃(01-12) at its fivefold site"}, {"series": "On surfaces of GaF₃, a metal atom takes 1 NMe₂ in exchange for the surface's halide", "what_changes": "the face or the site", "here": "GaF₃(01-12) at its fivefold site"}, {"series": "On the fivefold site of the (01-12) face of a trifluoride of corner-sharing octahedra, a metal atom takes 1 NMe₂ in exchange for the surface's halide", "what_changes": "the compound", "here": "GaF₃"}, {"series": "On GaF₃(01-12) at its fivefold site, one Ga atom takes 1 of an anionic ligand in exchange for the surface's halide", "what_changes": "the ligand", "here": "NMe₂"}, {"series": "On GaF₃(01-12) at its fivefold site, one Ga atom takes one NMe₂ after another", "what_changes": "their number", "here": 1}], "method": {"slab": "The slab was cut from the crystal, at r²SCAN+rVV10's lattice, as a stoichiometric and nonpolar one whose ending the learned potential PET-MAD chose. Both its sides were relaxed in r²SCAN+rVV10 before its lowest atoms were held. For this record DFT relaxed all but the 56 held atoms of the slab's 192 (Ga₄₈F₁₄₄), in a periodic cell of 14.21 by 14.21 Å at 86° (2.01 nm²) that is 30 Å high.", "dft": "Plane-wave PAW DFT in our DFT code, with a cutoff of 570 eV (around which the plane waves fade out), the Γ point alone, Gaussian smearing of 0.02 eV and a dipole correction. Each gas is one molecule in a box, at the same cutoff. Structures were converged on r²SCAN+rVV10's own forces, to 0.03 eV/Å unless a doubt says otherwise, by our optimiser, in which a learned potential only chooses the next point. Each energy is then a single point with a search for lower electronic states, magnetic ones included. The values in HSE06-D3(BJ), rev-vdW-DF2, RPBE and ωB97M-V are such single points on r²SCAN+rVV10's structures, and not those methods' own minima or saddles. RPBE has no dispersion term, so can put a state that dispersion binds, as it does a large adsorbed molecule, far too high.", "search": "Each changed surface was searched with the potential PET-MAD-S 1.6, learned from r²SCAN without spin, with D3(BJ) added, in 144 to 480 relaxations from random starts, short hot dynamics, ligands placed anew and hops of anions. Only forms in which every ligand is whole and bonded to the reacting atom, and no other metal atom has moved by over 1.6 Å, were counted. Those counts include a deeper search, from new starts and with more moves of anions, for the surface without its Ga atom and 3 F. For the surface with 1 NMe₂ on its Ga atom and 1 F fewer, DFT also relaxed a form that was found from another start. The vacancy was also searched without the limit on moves. More starts were then made from these states' forms and their relatives' (with other ligands, or more or fewer, on this slab or a like one), and most were first relaxed and ranked with a second learned potential. Such a start led DFT to the given form of [the surface without its Ga atom and 3 F, with its other metal atoms free to change sites]. This record's counts and times leave out that ranking, and the starts that weren't kept. Molecules' shapes and spins were searched with the learned potential OrbMol-v2. DFT relaxed the lowest one or few of each, and its own lowest is given. A lower form may exist.", "crystal": "The bulk crystal is GaF₃ in the space group R-3c, relaxed in r²SCAN+rVV10, with a 5×5×5 mesh of k-points."}, "known_errors": ["This sort missed our check against the temperatures at which chlorosilanes and TiCl₄ begin to etch fluoride powders, which tests only an order. Over 17 cases, the energy of an atom's whole removal from one flat face in r²SCAN+rVV10 put 28 of 38 like pairs (74%) in the measured order, where the mark was 75% and chance gives 50%. Those cases rest on seven slabs, and no other ligand or sort of surface was tested.", "A search with twice the effort and another seed led DFT to a form of one of the changed surfaces over 0.1 eV lower in 11 of 46 repeated cases (by up to 1.33 eV). Those repeats were made without any deeper search. On halides, slabs with 1.5 to 2.1 times the atoms changed 12 cases' energies by 0.076 eV on average (2.1% of their mean size), and by at most 0.22. VASP, on the same structures and where it found the same total moments, changed 26 cases' energies by 0.035 eV on average (1.3% of their mean size), and by at most 0.18. A finer k-mesh changed 24 cases' energies by 0.007 eV on average (0.2% of their mean size), and by at most 0.08.", "With two or more ligands on the atom, one search alone can miss a far lower form. ", "Molecules and crystals passed our check of the changes between like cases, against measured or tabulated enthalpies, which include the vibrations that these energies lack. r²SCAN+rVV10's mean errors, with their shares of the enthalpies' mean size, were 0.17 eV (5%) for 19 sublimations of halides, 0.10 eV (9%) for 13 gaseous dimers and adducts, 0.31 eV (33%) for 9 gas reactions that each exchange two to four F for Cl (half of it from InF₃ alone) and 0.33 eV (35%) for 4 reactions that form gaseous acetylacetonates. In the first two groups its values mostly lie above the enthalpies. On r²SCAN+rVV10's structures the four shares were 4, 8, 50 and 52% in HSE06-D3(BJ); 11, 10, 39 and 46% in rev-vdW-DF2; 43, 42, 41 and 53% in RPBE; 4, 5, 35 and 24% in ωB97M-V.", "Energies are electronic ones, extrapolated to no smearing, with no zero-point, thermal or entropy terms and no spin–orbit coupling. They hold for this slab and coverage, and the slab's size wasn't varied for this case.", "These are differences between minima. No barrier was calculated, nor any decomposition of the ligands, and each gas is the one written molecule, though some would condense or form larger ones."], "values": [{"quantity": "energy to take up the last ligand from its acid", "definition": "[the starting surface] + HNMe₂ → [the surface with 1 NMe₂ on its Ga atom and 1 F fewer] + HF", "eV": {"r²SCAN+rVV10": 0.2, "HSE06-D3(BJ)": 0.25, "rev-vdW-DF2": 0.15, "RPBE": 0.94, "ωB97M-V": 0.15}, "agreement": "The 4 methods with dispersion agree on the sign, and span 0.10 eV, or 50% of r²SCAN+rVV10's value. RPBE, without dispersion, has the same sign as r²SCAN+rVV10."}, {"quantity": "energy for the atom to leave with its ligands", "definition": "[the surface with 1 NMe₂ on its Ga atom and 1 F fewer] → [the surface without its Ga atom and 3 F] + GaF₂(NMe₂)", "eV": {"r²SCAN+rVV10": 4.79, "HSE06-D3(BJ)": 4.18, "rev-vdW-DF2": 3.77, "RPBE": 1.67, "ωB97M-V": 4.61}, "agreement": "The 4 methods with dispersion agree on the sign, and span 1.02 eV, or 21% of r²SCAN+rVV10's value. RPBE, without dispersion, has the same sign as r²SCAN+rVV10."}, {"quantity": "energy for the atom to leave as its plain halide", "definition": "[the starting surface] → [the surface without its Ga atom and 3 F] + GaF₃", "eV": {"r²SCAN+rVV10": 4.76, "HSE06-D3(BJ)": 4.23, "rev-vdW-DF2": 3.73, "RPBE": 2.28, "ωB97M-V": 4.55}, "agreement": "The 4 methods with dispersion agree on the sign, and span 1.03 eV, or 22% of r²SCAN+rVV10's value. RPBE, without dispersion, has the same sign as r²SCAN+rVV10."}, {"quantity": "energy of the whole removal from this site", "definition": "[the starting surface] + HNMe₂ → [the surface without its Ga atom and 3 F] + GaF₂(NMe₂) + HF", "eV": {"r²SCAN+rVV10": 4.99, "HSE06-D3(BJ)": 4.42, "rev-vdW-DF2": 3.92, "RPBE": 2.6, "ωB97M-V": 4.76}, "agreement": "The 4 methods with dispersion agree on the sign, and span 1.07 eV, or 21% of r²SCAN+rVV10's value. RPBE, without dispersion, has the same sign as r²SCAN+rVV10."}, {"quantity": "energy of the vacancy's healing", "definition": "[the surface without its Ga atom and 3 F] → [the surface without its Ga atom and 3 F, with its other metal atoms free to change sites]", "eV": {"r²SCAN+rVV10": -1.06, "HSE06-D3(BJ)": -1.05, "rev-vdW-DF2": -1.06, "RPBE": -1.36, "ωB97M-V": -1.1}, "agreement": "The 4 methods with dispersion agree on the sign, and span 0.05 eV, or 5% of r²SCAN+rVV10's value. RPBE, without dispersion, has the same sign as r²SCAN+rVV10."}, {"quantity": "energy of the whole removal from the bulk crystal", "definition": "[one Ga atom's share of the bulk crystal] + HNMe₂ → GaF₂(NMe₂) + HF", "eV": {"r²SCAN+rVV10": 3.16, "HSE06-D3(BJ)": 2.72, "rev-vdW-DF2": 2.4, "RPBE": 1.46, "ωB97M-V": 2.96}, "agreement": "The 4 methods with dispersion agree on the sign, and span 0.76 eV, or 24% of r²SCAN+rVV10's value. RPBE, without dispersion, has the same sign as r²SCAN+rVV10."}, {"quantity": "dimerisation energy of the product", "definition": "2 GaF₂(NMe₂) → (GaF₂(NMe₂))₂", "eV": {"r²SCAN+rVV10": -2.74, "HSE06-D3(BJ)": -2.54, "rev-vdW-DF2": -2.4, "RPBE": -1.77, "ωB97M-V": -2.64}, "agreement": "The 4 methods with dispersion agree on the sign, and span 0.34 eV, or 12% of r²SCAN+rVV10's value. RPBE, without dispersion, has the same sign as r²SCAN+rVV10."}, {"quantity": "energy to take up the last ligand from another reagent", "definition": "[the starting surface] + Ga(NMe₂)₃ → [the surface with 1 NMe₂ on its Ga atom and 1 F fewer] + GaF(NMe₂)₂", "eV": {"r²SCAN+rVV10": -0.54, "HSE06-D3(BJ)": -0.44, "rev-vdW-DF2": -0.54, "RPBE": 0.02, "ωB97M-V": -0.55}, "agreement": "The 4 methods with dispersion agree on the sign, and span 0.11 eV, or 20% of r²SCAN+rVV10's value."}, {"quantity": "energy of the whole removal from this site by that reagent", "definition": "[the starting surface] + Ga(NMe₂)₃ → [the surface without its Ga atom and 3 F] + GaF₂(NMe₂) + GaF(NMe₂)₂", "eV": {"r²SCAN+rVV10": 4.26, "HSE06-D3(BJ)": 3.74, "rev-vdW-DF2": 3.23, "RPBE": 1.69, "ωB97M-V": 4.06}, "agreement": "The 4 methods with dispersion agree on the sign, and span 1.03 eV, or 24% of r²SCAN+rVV10's value. RPBE, without dispersion, has the same sign as r²SCAN+rVV10."}], "notes": ["In the search for the surface with 1 NMe₂ on its Ga atom and 1 F fewer, the learned potential met a form 0.15 eV below the given one, in which a ligand broke up or bonded to another atom than a metal's, and which DFT didn't calculate. That form was passed over, so the state may be metastable.", "The energies of leaving and removal are to the vacancy at the atom's own site. Adding the energy of healing gives them once its neighbours have moved."], "states": {"about": "All of these are r²SCAN+rVV10's, unless a key names another method. An atom's number is its place in the cell, and a bonded neighbour is any atom within about 1.3 times the sum of the covalent radii. A slab's gap and edges are those of the whole thin slab at its k-points, surface states and underside included, so they aren't the material's own. Where a molecule has no bound empty level, its LUMO is a state of its box. The dipole is the whole cell's, and is positive where its positive end is on top. Numbers differ from state to state. Positions are those of the reacting atom, its ligands and their bonded neighbours, or of the atoms around a vacancy, with the vacuum along +z.", "each": [{"state": "the starting surface", "formula": "Ga₄₈F₁₄₄", "bonded_neighbours_Å": {"Ga44": "F173 1.83, F96 1.84, F172 1.84, F171 1.85, F175 1.85"}, "bonds_that_tie_it_to_the_surface_Å": {"Ga44": [1.83, 1.84, 1.84, 1.85, 1.85]}, "bader_charges_e": {"Ga44": 2.23}, "gap_eV": {"r²SCAN+rVV10": 4.49, "HSE06-D3(BJ)": 6.03}, "band_edges_from_the_vacuum_eV": {"r²SCAN+rVV10": {"highest_filled": -10.25, "lowest_empty": -5.76}, "HSE06-D3(BJ)": {"highest_filled": -11.43, "lowest_empty": -5.4}}, "dipole_e_Å": 0.0, "positions_Å": "Ga44 1.17 7.77 14.68; F96 -0.48 7.32 15.37; F171 2.97 8.10 14.45; F172 1.01 9.45 15.44; F173 0.60 8.18 12.99; F175 1.55 5.98 14.48"}, {"state": "the surface with 1 NMe₂ on its Ga atom and 1 F fewer", "formula": "Ga₄₈C₂H₆NF₁₄₃", "other_starts_relaxed_by_dft_lie_higher_by_eV": [1.29, 1.4], "bonded_neighbours_Å": {"Ga44": "F171 1.89, F96 1.92, F174 1.93, F170 1.94, F172 1.97, N192 2.10"}, "bonds_that_tie_it_to_the_surface_Å": {"Ga44": [1.89, 1.92, 1.93, 1.94, 1.97]}, "ligands'_bonds_to_metal_atoms_Å": ["NMe₂: N192–Ga44 2.10, N192–Ga46 2.04"], "rise_from_its_starting_place_Å": 0.26, "bader_charges_e": {"Ga44": 2.12, "N192": -1.2, "sum over the ligands": -0.34}, "gap_eV": {"r²SCAN+rVV10": 3.5, "HSE06-D3(BJ)": 4.53}, "band_edges_from_the_vacuum_eV": {"r²SCAN+rVV10": {"highest_filled": -8.54, "lowest_empty": -5.04}, "HSE06-D3(BJ)": {"highest_filled": -9.2, "lowest_empty": -4.67}}, "dipole_e_Å": 0.87, "positions_Å": "Ga44 1.46 7.82 14.94; Ga46 4.48 7.72 15.07; F96 -0.34 7.38 15.41; F170 3.05 8.39 13.99; F171 0.97 9.60 15.37; F172 0.70 8.07 13.14; F174 1.69 5.97 14.46; N192 2.95 7.71 16.41; C193 2.97 8.89 17.33; C194 2.84 6.54 17.32; H195 3.12 9.81 16.79; H196 3.76 8.76 18.06; H197 2.02 8.96 17.86; H198 2.71 5.62 16.78; H199 1.96 6.68 17.96; H200 3.72 6.48 17.96"}, {"state": "HNMe₂", "formula": "C₂H₇N", "bonded_neighbours_Å": {"H1": "N2 1.01"}, "bader_charges_e": {"H1": 0.34, "N2": -1.03}}, {"state": "HF", "formula": "HF", "bonded_neighbours_Å": {"H1": "F2 0.92"}, "bader_charges_e": {"H1": 0.72, "F2": -0.72}}, {"state": "the surface without its Ga atom and 3 F", "formula": "Ga₄₇F₁₄₁", "other_starts_relaxed_by_dft_lie_higher_by_eV": [0.08, 0.1, 0.12, 0.19], "bonded_neighbours_Å": {"F170": "Ga40 1.77", "F172": "Ga44 1.72", "F95": "Ga15 1.73", "Ga47": "F180 1.72, F158 1.84, F173 1.89, F166 1.92, F76 1.93", "Ga44": "F172 1.72, F168 1.85, F169 1.89, F98 1.91, F171 1.92", "Ga45": "F179 1.72, F140 1.83, F127 1.86, F148 1.94, F167 1.97", "Ga31": "F174 1.86, F138 1.87, F141 1.90, F139 1.91, F137 1.92, F140 1.94"}, "gap_eV": {"r²SCAN+rVV10": 4.33, "HSE06-D3(BJ)": 5.87}, "dipole_e_Å": 0.64, "positions_Å": "Ga31 8.52 7.81 14.83; Ga44 1.09 4.17 14.93; Ga45 5.00 7.67 15.12; Ga47 1.45 11.27 14.92; F95 12.64 7.85 16.36; F170 0.66 8.26 12.97; F172 1.39 5.84 15.25"}, {"state": "GaF₂(NMe₂)", "formula": "GaC₂H₆NF₂", "bonded_neighbours_Å": {"Ga1": "F2 1.73, F3 1.73, N4 1.78"}, "bader_charges_e": {"Ga1": 1.89, "F2": -0.72, "F3": -0.72, "N4": -1.28}, "homo_lumo_gap_eV": {"r²SCAN+rVV10": 4.11, "HSE06-D3(BJ)": 5.01}, "positions_Å": "Ga1 7.44 7.96 8.93; F2 6.15 8.04 7.78; F3 6.94 7.86 10.59; N4 9.15 7.97 8.45; C5 10.23 7.91 9.41; C6 9.57 8.06 7.07; H7 9.84 7.84 10.43; H8 10.86 8.80 9.35; H9 10.86 7.03 9.23; H10 8.70 8.11 6.40; H11 10.17 7.19 6.78; H12 10.17 8.96 6.90"}, {"state": "GaF₃", "formula": "GaF₃", "bonded_neighbours_Å": {"Ga1": "F4 1.72, F2 1.72, F3 1.72"}, "bader_charges_e": {"Ga1": 2.07, "F4": -0.69}}, {"state": "the surface without its Ga atom and 3 F, with its other metal atoms free to change sites", "formula": "Ga₄₇F₁₄₁", "other_starts_relaxed_by_dft_lie_higher_by_eV": [0.74, 0.94, 0.95, 1.15, 1.26], "bonded_neighbours_Å": {"F172": "Ga45 1.95, Ga44 1.96", "Ga45": "F95 1.85, F170 1.86, F169 1.90, F172 1.95, F97 1.98, F96 1.99", "F169": "Ga45 1.90, Ga47 1.97", "F170": "Ga45 1.86, Ga40 1.89", "F95": "Ga45 1.85, Ga15 1.92", "Ga15": "F174 1.71, F179 1.89, F99 1.90, F177 1.91, F95 1.92", "Ga31": "F139 1.72, F138 1.84, F137 1.90, F166 1.91, F127 2.01", "Ga16": "F102 1.85, F101 1.87, F100 1.89, F177 1.90, F99 1.91, F98 1.93"}, "gap_eV": {"r²SCAN+rVV10": 4.44, "HSE06-D3(BJ)": 5.98}, "dipole_e_Å": 0.3}, {"state": "(GaF₂(NMe₂))₂", "formula": "Ga₂C₄H₁₂N₂F₄", "bonded_neighbours_Å": {"Ga1": "F3 1.75, F2 1.75, N4 1.98, N16 1.98", "Ga13": "F14 1.75, F15 1.75, N16 1.98, N4 1.98"}, "bader_charges_e": {"Ga1": 1.92, "Ga13": 1.92, "F15": -0.74, "N16": -1.26}}, {"state": "Ga(NMe₂)₃", "formula": "GaC₆H₁₈N₃", "bonded_neighbours_Å": {"Ga1": "N11 1.81, N20 1.81, N2 1.81"}, "bader_charges_e": {"Ga1": 1.65, "N20": -1.27}}, {"state": "GaF(NMe₂)₂", "formula": "GaC₄H₁₂N₂F", "bonded_neighbours_Å": {"Ga1": "F2 1.76, N3 1.79, N12 1.79"}, "bader_charges_e": {"Ga1": 1.75, "F2": -0.75, "N12": -1.28}}]}, "run_times": ["r²SCAN+rVV10 relaxation in our DFT code, with the learned potential PET-MAD choosing the steps, 17 runs (188 to 200 atoms): 59 to 1,811 s each on 16 vCPUs (AMD EPYC, AMD EPYC 9755, Intel Xeon).", "r²SCAN+rVV10 single point in our DFT code, with a search for lower electronic states, 17 runs (188 to 200 atoms): 98 to 1,128 s each on 16 vCPUs (AMD EPYC, AMD EPYC 9755, Intel Xeon).", "search for low forms with the learned potential PET-MAD and D3(BJ), 5 runs (188 to 200 atoms): 2,524 to 4,671 s each on 16 vCPUs (AMD EPYC, Intel Xeon).", "search for low forms with the learned potential PET-MAD and D3(BJ) (192 atoms): 2,441 s on 32 vCPUs (Intel Xeon).", "rev-vdW-DF2 single point in our DFT code, with a search for lower electronic states, 4 runs (188 to 200 atoms): 71 to 220 s each on 16 vCPUs (AMD EPYC, AMD EPYC 9755, Intel Xeon).", "RPBE single point in our DFT code, with a search for lower electronic states, 4 runs (188 to 200 atoms): 50 to 176 s each on 16 vCPUs (AMD EPYC, AMD EPYC 9755).", "HSE06-D3(BJ) single point in our DFT code, with a search for lower electronic states, 2 runs (188 to 192 atoms): 20 to 21 s each on one H200.", "ωB97M-V single point in our DFT code, with a search for lower electronic states (192 atoms): 58 s on one H200.", "HSE06-D3(BJ) single point in our DFT code, with a search for lower electronic states, 2 runs (188 to 200 atoms): 21 to 29 s each on one H100.", "ωB97M-V single point in our DFT code, with a search for lower electronic states, 3 runs (188 to 200 atoms): 59 to 73 s each on one H100.", "search for a molecule's low forms with the learned potential OrbMol-v2, 7 runs (2 to 28 atoms): 16 to 105 s each on 8 vCPUs (AMD EPYC, Intel Xeon).", "r²SCAN+rVV10 relaxation of a molecule in our DFT code, with the learned potential OrbMol-v2 choosing the steps, 7 runs (2 to 28 atoms): 12 to 44 s each on 16 vCPUs (AMD EPYC).", "r²SCAN+rVV10 single point of a molecule in our DFT code, with a search for lower electronic states, 4 runs (2 to 12 atoms): 29 to 94 s each on 8 vCPUs (AMD EPYC, AMD EPYC 9755).", "rev-vdW-DF2 single point of a molecule in our DFT code, with a search for lower electronic states, 4 runs (2 to 12 atoms): 18 to 65 s each on 8 vCPUs (AMD EPYC, AMD EPYC 9755).", "RPBE single point of a molecule in our DFT code, with a search for lower electronic states, 4 runs (2 to 12 atoms): 9 to 40 s each on 8 vCPUs (AMD EPYC, AMD EPYC 9755).", "HSE06-D3(BJ) single point of a molecule in our DFT code, with a search for lower electronic states, 3 runs (2 to 10 atoms): 19 to 29 s each on 8 vCPUs (AMD EPYC).", "ωB97M-V single point of a molecule in our DFT code, with a search for lower electronic states, 3 runs (2 to 10 atoms): 61 to 83 s each on 8 vCPUs (AMD EPYC).", "HSE06-D3(BJ) single point of a molecule in our DFT code, with a search for lower electronic states, 2 runs (12 to 24 atoms): 33 to 53 s each on 16 vCPUs (AMD EPYC).", "ωB97M-V single point of a molecule in our DFT code, with a search for lower electronic states, 2 runs (12 to 24 atoms): 136 to 242 s each on 16 vCPUs (AMD EPYC, Intel Xeon).", "r²SCAN+rVV10 single point of a molecule in our DFT code, with a search for lower electronic states, 3 runs (20 to 28 atoms): 36 to 46 s each on 16 vCPUs (AMD EPYC).", "rev-vdW-DF2 single point of a molecule in our DFT code, with a search for lower electronic states, 3 runs (20 to 28 atoms): 24 to 33 s each on 16 vCPUs (AMD EPYC).", "RPBE single point of a molecule in our DFT code, with a search for lower electronic states, 3 runs (20 to 28 atoms): 15 to 23 s each on 16 vCPUs (AMD EPYC).", "HSE06-D3(BJ) single point of a molecule in our DFT code, with a search for lower electronic states, 2 runs (20 to 28 atoms): 13 to 15 s each on one H200.", "ωB97M-V single point of a molecule in our DFT code, with a search for lower electronic states, 2 runs (20 to 28 atoms): 17 to 29 s each on one H200.", "r²SCAN+rVV10 single point of the bulk crystal in our DFT code, with a search for lower electronic states (8 atoms): 5 s on 16 vCPUs (AMD EPYC).", "rev-vdW-DF2 single point of the bulk crystal in our DFT code, with a search for lower electronic states (8 atoms): 5 s on 16 vCPUs (AMD EPYC).", "RPBE single point of the bulk crystal in our DFT code, with a search for lower electronic states (8 atoms): 4 s on 16 vCPUs (AMD EPYC).", "HSE06-D3(BJ) single point of the bulk crystal in our DFT code, with a search for lower electronic states (8 atoms): 56 s on 16 vCPUs (AMD EPYC).", "ωB97M-V single point of the bulk crystal in our DFT code, with a search for lower electronic states (8 atoms): 18 s on one H200."]}